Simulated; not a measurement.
{"formula": "Be(NO3)2·4H2O", "space_group": "I-42d", "property": "Bader charges", "method": {"name": "r²SCAN+rVV10, with Bader's analysis of the density", "program": "our DFT code", "known_error": "In our tests on over 100 crystals, our DFT code's and VASP's mean charges of an element differed by 0.01 e in the median, and by about 0.3 e at most, in perchlorates, where our DFT code's match a calculation with all the electrons."}, "notes": ["Sites are numbered by element in the order of the structure's list, and are given only where an element's atoms differ by 0.05 e or more.", "A Bader charge is not an oxidation state: in a salt it's usually smaller, and in an alloy it also counts how the atoms share the space.", "Our own script averages the atoms' charges, and gives any maximum of the density on a bond between two like atoms of a non-metal or metalloid to those atoms.", "The remaining notes are on the crystal's structure and ground state.", "In a crystal of molecules, the gap in r²SCAN+rVV10 was typically 35 to 45% narrower than by G₀W₀ in our tests."], "structure": {"cell": {"a": 11.51, "c": 6.045}, "sites": [["N", "8d", 0.3063, 0.25, 0.125], ["H", "16e", 0.0166, 0.1401, 0.7343], ["H", "16e", 0.1127, 0.6449, 0.406], ["Be", "4a", 0, 0, 0], ["O", "8d", 0.196, 0.25, 0.125], ["O", "16e", 0.0336, 0.6124, 0.3954], ["O", "16e", 0.1414, 0.1578, 0.5848]], "relaxed_in": "r²SCAN+rVV10", "starting_structure": "a calculated one from the Materials Project"}, "values": {"mean_charges_e": {"N": 0.89, "H": 0.66, "Be": 1.77, "O": -0.89}, "charges_of_unlike_sites_e": {"O1": -0.6, "O2": -1.37, "O3": -0.55}, "mean_basin_volumes_Å3": {"N": 5.5, "H": 1.5, "Be": 1.3, "O": 16.7}}, "ground_state": {"method": "r²SCAN+rVV10", "program": "our DFT code", "energy_above_hull_meV_per_atom": 0, "magnetic_order": "none"}, "notes_on_the_results": {"notes": ["The basins leave out 4% of the cell, where the density is under 0.001 electrons per bohr³."]}, "run_times": {"this_property": ["Our DFT code, r²SCAN+rVV10 single point with Bader charges (42 atoms, 96 k-points): 21 s on 16 vCPUs (AMD EPYC)."]}}